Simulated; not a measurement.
{"formula": "Y2MnCo", "space_group": "R3m", "property": "plasma frequency and Fermi velocity", "method": {"name": "r²SCAN+rVV10", "program": "The DFT code and BoltzTraP2 26.3.1", "known_error": "In our tests on 28 metals, its plasma frequencies missed the measured ones by 13% in the median and were mostly too high, most of all in the magnets Fe and FeSn, at 1.7 and 2.6 times the measured."}, "notes": ["BoltzTraP2 interpolated the bands from 981 irreducible k-points. The sums over the Fermi surface are at 300 K, without spin–orbit coupling. The plasma frequency is Drude's, unscreened. All electrons are taken to have one mean free path λ, which isn't calculated. Correlations that make electrons heavier are left out.", "These are the figures of the magnetic order that is given, and can change much with that order.", "The remaining notes are on the crystal's structure and ground state.", "r²SCAN puts the magnetic metals Cr, Fe and Co too low in energy beside many of their compounds, so one that has been made can seem unstable, most of all where that element is among its competing phases.", "r²SCAN+rVV10 can give a metal moments that are too large, or that the real one lacks, and can choose the wrong order."], "values": {"plasma_frequency_eV": 1.22, "rms_fermi_velocity_1e5_m_per_s": 1.76, "resistivity_times_mean_free_path_1e-16_ohm_m2": 63.0, "lowest_plasma_frequency_eV": 1.17, "highest_plasma_frequency_eV": 1.24, "resistivity_times_mean_free_path_along_best_axis_1e-16_ohm_m2": 59.1, "resistivity_times_mean_free_path_along_worst_axis_1e-16_ohm_m2": 72.3}, "structure": {"cell": {"a": 3.894, "c": 21.246}, "sites": [["Y", "3a", 0, 0, 0], ["Y", "3a", 0, 0, 0.1825], ["Mn", "3a", 0, 0, 0.4232], ["Co", "3a", 0, 0, 0.7634]], "relaxed_in": "r²SCAN+rVV10", "starting_structure": "a calculated one from the Alexandria database"}, "ground_state": {"method": "r²SCAN+rVV10", "program": "dft", "energy_above_hull_meV_per_atom": 147, "magnetic_order": "antiferromagnetic"}, "notes_on_the_results": {"notes": ["The plasma frequency is 1.24 eV in the ab plane and 1.17 along c, with a root mean square of 1.22. On their own k-mesh, these sums have 0.43 states per eV and atom at the Fermi level.", "The resistivity times λ is 59.1 × 10⁻¹⁶ Ω m² in the ab plane and 72.3 along c, with a harmonic mean of 63.0."]}, "run_times": {"this_property": ["r²SCAN+rVV10 single point with band energies, 8 runs (8 atoms, 1,568 k-points, spin-polarised): from 43 s (bands at 49 k-points) to 1.7 min (bands at 491 k-points) on 16 vCPUs (AMD EPYC), summing to 7.8 min.", "BoltzTraP2, band interpolation and Boltzmann transport, 4 runs (8 atoms, 12 bands): from 4 s (49 irreducible k-points) to 12 s (981 irreducible k-points) on 4 vCPUs, summing to 33 s.", "Together these used 2.1 vCPU-hours."]}}